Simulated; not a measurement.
{"material": "WSi₂N₄ on Mo₀.₅W₀.₅Se₂", "family": "stacked monolayers of unlike semiconductors", "design": {"first": "Mo0.5W0.5Se2", "second": "WSi2N4"}, "what": "The band offsets of one monolayer on another. The barrier for an electron is the second sheet's conduction edge less the first's, and for a hole the first's valence edge less the second's. Where a sheet's two faces are of different elements, the one named last faces the other sheet. A polar sheet's free structure may be given either way up. No sheet's stability was tested. Structures are Cartesian, in Å.", "method": "Each free sheet is relaxed in r²SCAN+rVV10 within its structure type, after a rough relaxation in PBEsol. Its band edges against the vacuum are HSE06's, with r²SCAN's shift by spin–orbit coupling. A slightly strained common cell, relaxed in r²SCAN+rVV10, adds the dipole that joining makes. It stands for a twisted or incommensurate stack, on which the spacing and binding depend. The sheets' mixing of states and screening of each other are left out, as are excitons, and an alloy is one ordered cell. All is in VASP, without spin polarisation.", "check_against_measurements": {"summary": "No barrier for electrons was scored against a measurement in this family. Five between dichalcogenides of Mo, W or Pt were missed by 0.07 eV on average (Baranowski 2017, Li 2021, Catanzaro 2023, Zhao 2024, Zhang 2025). The one that was found for another sheet, from MoS₂ into BN, is converted from two measurements for holes that disagree (Xing 2020, Huberich 2026), and the calculation is 1.3 eV under their mean. The barrier for holes failed its check, mostly through doubtful measurements that it missed by up to 2.8 eV, as from WSe₂ into SnS₂ (Zribi 2019). It was 0.4 to 0.5 eV too small into BN from three dichalcogenides (Ulstrup 2019, Sushko 2020, Magorrian 2022), and 0.4 too large from MoSe₂ into PbI₂ (Xiao 2020). From WS₂ into GaS it is 0.97 eV, against 0.58 for stoichiometric GaS and 0.92 for a sulphur-poor film (Lu 2021). The least change below is a guess from those misses. No binding energy was checked.", "properties": {"barrier for electrons": {"bar": "unchecked", "least_change_taken_as_resolved": "0.6 eV"}}, "failed": {"barrier for holes": "an error in a change of 1.12 eV, against a bar of 0.35 and 1.07 for predicting no change, mostly through three doubtful measurements among nine"}}, "caution": "Some of these results are doubtful; see the notes after them.", "first": {"name": "Mo0.5W0.5Se2", "formula": "MoWSe4", "structure_type": "trigonal prisms, with the metals ordered in a 2×2 cell", "edges_against_the_facing_vacuum_eV": {"r2SCAN": {"valence": -5.431, "conduction": -3.841}, "HSE06": {"valence": -5.625, "conduction": -3.689}, "HSE06_with_spin_orbit_shift": {"valence": -5.459, "conduction": -3.7}}, "edges_in_this_cell's_zone": ["K", "K"], "gap_eV": 1.759, "least_direct_gap_eV": 1.759, "vacuum_rise_from_far_to_facing_side_eV": -0.0, "before_relaxing": {"symbols": ["Se", "Mo", "Se", "Se", "Mo", "Se", "Se", "W", "Se", "Se", "W", "Se"], "cell": [[6.7072, 0.0, 0.0], [-3.3536, 5.808606, 0.0], [0.0, 0.0, 17.349461]], "positions": [[-0.0, 1.936202, 7.0], [0.0, 0.0, 8.674731], [-0.0, 1.936202, 10.349461], [-1.6768, 4.840505, 7.0], [-1.6768, 2.904303, 8.674731], [-1.6768, 4.840505, 10.349461], [3.3536, 1.936202, 7.0], [3.3536, 0.0, 8.674731], [3.3536, 1.936202, 10.349461], [1.6768, 4.840505, 7.0], [1.6768, 2.904303, 8.674731], [1.6768, 4.840505, 10.349461]]}, "relaxed": {"symbols": ["Se", "Mo", "Se", "Se", "Mo", "Se", "Se", "W", "Se", "Se", "W", "Se"], "cell": [[6.614551, 0.000337, 0.0], [-3.306984, 5.727864, 0.0], [0.0, 0.0, 17.327171]], "positions": [[0.001063, 1.909902, 7.0], [0.004813, 0.002779, 8.663585], [0.001063, 1.909902, 10.327171], [-1.652429, 4.773834, 7.0], [-1.648679, 2.866711, 8.663585], [-1.652429, 4.773834, 10.327171], [3.306635, 1.909087, 7.002465], [-0.004978, 5.72499, 8.663585], [3.306635, 1.909087, 10.324706], [1.653143, 4.773019, 7.002465], [1.648514, 2.861058, 8.663585], [1.653143, 4.773019, 10.324706]]}}, "second": {"name": "WSi2N4", "formula": "WSi2N4", "structure_type": "seven planes, like MoSi₂N₄", "edges_against_the_facing_vacuum_eV": {"r2SCAN": {"valence": -5.199, "conduction": -2.913}, "HSE06": {"valence": -5.583, "conduction": -2.824}, "HSE06_with_spin_orbit_shift": {"valence": -5.598, "conduction": -2.868}}, "edges_in_this_cell's_zone": ["Γ", "K"], "gap_eV": 2.73, "least_direct_gap_eV": 2.76, "vacuum_rise_from_far_to_facing_side_eV": 0.0, "before_relaxing": {"symbols": ["N", "Si", "N", "W", "N", "Si", "N"], "cell": [[2.9484, 0.0, 0.0], [-1.4742, 2.553389, 0.0], [0.0, 0.0, 21.318539]], "positions": [[1.4742, 0.85113, 7.0], [0.0, 1.70226, 7.643982], [0.0, 1.70226, 9.463982], [0.0, 0.0, 10.659269], [0.0, 1.70226, 11.854557], [0.0, 1.70226, 13.674557], [1.4742, 0.85113, 14.318539]]}, "relaxed": {"symbols": ["N", "Si", "N", "W", "N", "Si", "N"], "cell": [[2.895136, 0.0, 0.0], [-1.447568, 2.507261, 0.0], [0.0, 0.0, 20.969224]], "positions": [[1.447568, 0.835754, 7.0], [0.0, 1.671507, 7.492922], [0.0, 1.671507, 9.227917], [0.0, -0.0, 10.484612], [0.0, 1.671507, 11.741307], [0.0, 1.671507, 13.476302], [1.447568, 0.835754, 13.969224]]}}, "alignment": "type I, with both carriers lowest in Mo₀.₅W₀.₅Se₂", "barriers_from_first_into_second_eV": {"electron": 0.686, "hole": 0.285}, "stack": {"principal_strains": [[0.0055, 0.0054], [-0.0053, -0.0054]], "spacing_A": 3.385, "rigid_binding_meV_per_A2": 19.22, "rise_of_second_sheet_by_the_dipole_eV": -0.146, "before_relaxing": {"symbols": ["Se", "Mo", "Se", "Se", "Mo", "Se", "Se", "W", "Se", "Se", "W", "Se", "Se", "Mo", "Se", "Se", "Mo", "Se", "Se", "W", "Se", "Se", "W", "Se", "Se", "Mo", "Se", "Se", "Mo", "Se", "Se", "W", "Se", "Se", "W", "Se", "N", "Si", "N", "W", "N", "Si", "N", "N", "Si", "N", "W", "N", "Si", "N", "N", "Si", "N", "W", "N", "Si", "N", "N", "Si", "N", "W", "N", "Si", "N", "N", "Si", "N", "W", "N", "Si", "N", "N", "Si", "N", "W", "N", "Si", "N", "N", "Si", "N", "W", "N", "Si", "N", "N", "Si", "N", "W", "N", "Si", "N", "N", "Si", "N", "W", "N", "Si", "N", "N", "Si", "N", "W", "N", "Si", "N", "N", "Si", "N", "W", "N", "Si", "N", "N", "Si", "N", "W", "N", "Si", "N", "N", "Si", "N", "W", "N", "Si", "N", "N", "Si", "N", "W", "N", "Si", "N", "N", "Si", "N", "W", "N", "Si", "N", "N", "Si", "N", "W", "N", "Si", "N"], "cell": [[11.518472, 0.0, 0.0], [5.758734, 9.97558, 0.0], [0.0, 0.0, 27.428395]], "positions": [[7.67904, 9.974609, 7.0], [5.761528, 9.970741, 8.663585], [7.67904, 9.974609, 10.327171], [4.799841, 1.661626, 7.0], [2.882329, 1.657758, 8.663585], [4.799841, 1.661626, 10.327171], [7.678219, 6.651128, 7.002465], [5.756177, 0.005298, 8.663585], [7.678219, 6.651128, 10.324706], [10.557753, 8.313725, 7.002465], [8.635377, 8.318281, 8.663585], [10.557753, 8.313725, 10.324706], [7.679375, 3.324222, 7.0], [5.761863, 3.320354, 8.663585], [7.679375, 3.324222, 10.327171], [10.558909, 4.986819, 7.0], [8.641397, 4.982951, 8.663585], [10.558909, 4.986819, 10.327171], [7.678553, 0.000742, 7.002465], [11.515246, 3.330491, 8.663585], [7.678553, 0.000742, 10.324706], [10.558088, 1.663338, 7.002465], [8.635711, 1.667895, 8.663585], [10.558088, 1.663338, 10.324706], [13.438444, 6.649415, 7.0], [11.520932, 6.645548, 8.663585], [13.438444, 6.649415, 10.327171], [4.799506, 8.312012, 7.0], [14.400466, 8.308144, 8.663585], [4.799506, 8.312012, 10.327171], [13.437622, 3.325935, 7.002465], [5.755842, 6.655684, 8.663585], [13.437622, 3.325935, 10.324706], [4.798684, 4.988532, 7.002465], [14.39478, 4.993088, 8.663585], [4.798684, 4.988532, 10.324706], [4.629135, 5.989088, 20.428395], [6.068901, 6.820387, 19.935473], [6.068901, 6.820387, 18.200478], [4.629051, 7.651685, 16.943783], [6.068901, 6.820387, 15.687088], [6.068901, 6.820387, 13.952093], [4.629135, 5.989088, 13.459171], [7.508753, 5.989088, 20.428395], [8.948519, 6.820387, 19.935473], [8.948519, 6.820387, 18.200478], [7.508669, 7.651685, 16.943783], [8.948519, 6.820387, 15.687088], [8.948519, 6.820387, 13.952093], [7.508753, 5.989088, 13.459171], [10.388371, 5.989088, 20.428395], [11.828137, 6.820387, 19.935473], [11.828137, 6.820387, 18.200478], [10.388287, 7.651685, 16.943783], [11.828137, 6.820387, 15.687088], [11.828137, 6.820387, 13.952093], [10.388371, 5.989088, 13.459171], [13.267989, 5.989088, 20.428395], [14.707755, 6.820387, 19.935473], [14.707755, 6.820387, 18.200478], [13.267905, 7.651685, 16.943783], [14.707755, 6.820387, 15.687088], [14.707755, 6.820387, 13.952093], [13.267989, 5.989088, 13.459171], [3.189451, 3.495193, 20.428395], [4.629218, 4.326492, 19.935473], [4.629218, 4.326492, 18.200478], [3.189367, 5.15779, 16.943783], [4.629218, 4.326492, 15.687088], [4.629218, 4.326492, 13.952093], [3.189451, 3.495193, 13.459171], [6.069069, 3.495193, 20.428395], [7.508836, 4.326492, 19.935473], [7.508836, 4.326492, 18.200478], [6.068985, 5.15779, 16.943783], [7.508836, 4.326492, 15.687088], [7.508836, 4.326492, 13.952093], [6.069069, 3.495193, 13.459171], [8.948687, 3.495193, 20.428395], [10.388454, 4.326492, 19.935473], [10.388454, 4.326492, 18.200478], [8.948603, 5.15779, 16.943783], [10.388454, 4.326492, 15.687088], [10.388454, 4.326492, 13.952093], [8.948687, 3.495193, 13.459171], [11.828305, 3.495193, 20.428395], [13.268072, 4.326492, 19.935473], [13.268072, 4.326492, 18.200478], [11.828221, 5.15779, 16.943783], [13.268072, 4.326492, 15.687088], [13.268072, 4.326492, 13.952093], [11.828305, 3.495193, 13.459171], [1.749767, 1.001298, 20.428395], [3.189534, 1.832597, 19.935473], [3.189534, 1.832597, 18.200478], [1.749684, 2.663895, 16.943783], [3.189534, 1.832597, 15.687088], [3.189534, 1.832597, 13.952093], [1.749767, 1.001298, 13.459171], [4.629385, 1.001298, 20.428395], [6.069152, 1.832597, 19.935473], [6.069152, 1.832597, 18.200478], [4.629302, 2.663895, 16.943783], [6.069152, 1.832597, 15.687088], [6.069152, 1.832597, 13.952093], [4.629385, 1.001298, 13.459171], [7.509004, 1.001298, 20.428395], [8.94877, 1.832597, 19.935473], [8.94877, 1.832597, 18.200478], [7.50892, 2.663895, 16.943783], [8.94877, 1.832597, 15.687088], [8.94877, 1.832597, 13.952093], [7.509004, 1.001298, 13.459171], [10.388622, 1.001298, 20.428395], [11.828388, 1.832597, 19.935473], [11.828388, 1.832597, 18.200478], [10.388538, 2.663895, 16.943783], [11.828388, 1.832597, 15.687088], [11.828388, 1.832597, 13.952093], [10.388622, 1.001298, 13.459171], [6.068818, 8.482983, 20.428395], [7.508585, 9.314282, 19.935473], [7.508585, 9.314282, 18.200478], [0.31, 0.17, 16.943783], [7.508585, 9.314282, 15.687088], [7.508585, 9.314282, 13.952093], [6.068818, 8.482983, 13.459171], [8.948436, 8.482983, 20.428395], [10.388203, 9.314282, 19.935473], [10.388203, 9.314282, 18.200478], [3.189618, 0.17, 16.943783], [10.388203, 9.314282, 15.687088], [10.388203, 9.314282, 13.952093], [8.948436, 8.482983, 13.459171], [11.828054, 8.482983, 20.428395], [13.267821, 9.314282, 19.935473], [13.267821, 9.314282, 18.200478], [6.069236, 0.17, 16.943783], [13.267821, 9.314282, 15.687088], [13.267821, 9.314282, 13.952093], [11.828054, 8.482983, 13.459171], [14.707672, 8.482983, 20.428395], [16.147439, 9.314282, 19.935473], [16.147439, 9.314282, 18.200478], [8.948854, 0.17, 16.943783], [16.147439, 9.314282, 15.687088], [16.147439, 9.314282, 13.952093], [14.707672, 8.482983, 13.459171]]}, "relaxed": {"symbols": ["Se", "Mo", "Se", "Se", "Mo", "Se", "Se", "W", "Se", "Se", "W", "Se", "Se", "Mo", "Se", "Se", "Mo", "Se", "Se", "W", "Se", "Se", "W", "Se", "Se", "Mo", "Se", "Se", "Mo", "Se", "Se", "W", "Se", "Se", "W", "Se", "N", "Si", "N", "W", "N", "Si", "N", "N", "Si", "N", "W", "N", "Si", "N", "N", "Si", "N", "W", "N", "Si", "N", "N", "Si", "N", "W", "N", "Si", "N", "N", "Si", "N", "W", "N", "Si", "N", "N", "Si", "N", "W", "N", "Si", "N", "N", "Si", "N", "W", "N", "Si", "N", "N", "Si", "N", "W", "N", "Si", "N", "N", "Si", "N", "W", "N", "Si", "N", "N", "Si", "N", "W", "N", "Si", "N", "N", "Si", "N", "W", "N", "Si", "N", "N", "Si", "N", "W", "N", "Si", "N", "N", "Si", "N", "W", "N", "Si", "N", "N", "Si", "N", "W", "N", "Si", "N", "N", "Si", "N", "W", "N", "Si", "N", "N", "Si", "N", "W", "N", "Si", "N"], "cell": [[11.518472, 0.0, 0.0], [5.758734, 9.97558, 0.0], [0.0, 0.0, 27.675663]], "positions": [[7.678951, 9.974446, 7.000172], [5.761479, 9.970176, 8.658481], [7.679861, 9.970992, 10.315898], [4.79966, 1.660862, 7.000001], [2.882259, 1.657455, 8.658689], [4.80143, 1.664543, 10.314382], [7.677523, 6.651182, 7.002491], [5.755911, 0.005248, 8.657701], [7.67928, 6.654636, 10.311735], [10.557721, 8.314079, 7.002766], [8.635246, 8.318432, 8.655551], [10.555055, 8.314115, 10.313878], [7.67983, 3.323654, 7.000195], [5.762008, 3.32006, 8.656055], [7.676988, 3.323809, 10.316675], [10.55882, 4.986656, 7.00017], [8.641348, 4.982385, 8.658481], [10.55973, 4.983202, 10.3159], [7.677929, 0.001409, 7.002679], [11.515116, 3.330641, 8.655551], [7.67906, -0.002263, 10.31293], [10.557391, 1.663393, 7.002491], [8.635365, 1.668024, 8.657837], [10.559149, 1.666847, 10.311735], [13.438262, 6.648651, 7.0], [11.520863, 6.645245, 8.658689], [13.440032, 6.652332, 10.314383], [4.799961, 8.311443, 7.000195], [14.400611, 8.307851, 8.656055], [4.79712, 8.311598, 10.316674], [13.437589, 3.326289, 7.002767], [5.755496, 6.655816, 8.657837], [13.434923, 3.326326, 10.313878], [4.79806, 4.989198, 7.002679], [14.394515, 4.993038, 8.657701], [4.799191, 4.985526, 10.31293], [4.629881, 5.989299, 20.675663], [6.069841, 6.820646, 20.178182], [6.068815, 6.820129, 18.445665], [4.628367, 7.651487, 17.186142], [6.068478, 6.820638, 15.926454], [6.069117, 6.820736, 14.194741], [4.628834, 5.991293, 13.699548], [7.509501, 5.9893, 20.675566], [8.949464, 6.820638, 20.178162], [8.948402, 6.82012, 18.445639], [7.507993, 7.651663, 17.186], [8.947892, 6.820663, 15.926305], [8.947792, 6.820663, 14.194402], [7.508172, 5.987222, 13.702361], [10.389117, 5.989299, 20.675662], [11.829079, 6.820648, 20.178183], [11.82807, 6.820139, 18.445669], [10.387604, 7.651488, 17.186157], [11.827697, 6.820635, 15.926483], [11.828318, 6.820741, 14.194795], [10.388058, 5.991364, 13.699584], [13.268737, 5.989299, 20.675555], [14.708701, 6.820637, 20.17816], [14.707638, 6.820118, 18.445632], [13.267233, 7.651651, 17.186005], [14.70714, 6.820665, 15.926236], [14.707021, 6.820734, 14.194237], [13.26732, 5.987267, 13.702455], [3.190197, 3.49541, 20.675576], [4.630152, 4.326776, 20.178149], [4.629112, 4.32632, 18.445578], [3.188688, 5.157642, 17.185822], [4.628967, 4.326707, 15.92562], [4.629451, 4.327422, 14.193011], [3.190825, 3.495248, 13.697511], [6.069817, 3.495408, 20.675448], [7.509788, 4.326772, 20.17815], [7.508759, 4.326283, 18.445606], [6.068378, 5.157644, 17.185895], [7.508402, 4.3256, 15.926014], [7.508882, 4.325095, 14.19383], [6.068321, 3.495004, 13.69583], [8.949433, 3.495408, 20.675574], [10.389388, 4.326776, 20.178154], [10.38835, 4.326321, 18.44558], [8.947931, 5.15763, 17.185818], [10.388217, 4.32671, 15.925559], [10.388725, 4.327431, 14.192806], [8.950059, 3.495258, 13.697597], [11.829051, 3.495408, 20.675458], [13.269021, 4.32677, 20.17815], [13.267995, 4.326285, 18.445608], [11.827608, 5.157642, 17.185888], [13.267646, 4.325599, 15.926008], [13.268111, 4.325092, 14.193817], [11.827609, 3.494935, 13.69586], [1.750514, 1.001509, 20.675662], [3.190475, 1.832858, 20.178183], [3.189467, 1.832349, 18.445669], [1.749002, 2.663699, 17.186157], [3.189094, 1.832845, 15.926483], [3.189715, 1.832951, 14.194795], [1.749455, 1.003574, 13.699584], [4.630134, 1.001509, 20.675555], [6.070098, 1.832847, 20.17816], [6.069035, 1.832328, 18.445632], [4.62863, 2.663862, 17.186006], [6.068538, 1.832874, 15.926236], [6.068418, 1.832944, 14.194237], [4.628716, 0.999477, 13.702455], [7.509749, 1.001509, 20.675663], [8.949709, 1.832857, 20.178182], [8.948684, 1.832339, 18.445665], [7.508237, 2.663697, 17.186142], [8.948347, 1.832848, 15.926455], [8.948986, 1.832946, 14.194741], [7.508703, 1.003503, 13.699548], [10.38937, 1.00151, 20.675565], [11.829333, 1.832848, 20.178163], [11.828271, 1.83233, 18.445639], [10.387859, 2.663874, 17.186], [11.827761, 1.832873, 15.926304], [11.827661, 1.832873, 14.194402], [10.388041, 0.999432, 13.702361], [6.069564, 8.483199, 20.675574], [7.50952, 9.314566, 20.178153], [7.508482, 9.314111, 18.445581], [0.309328, 0.16984, 17.185816], [7.508348, 9.3145, 15.925559], [7.508856, 9.315221, 14.192805], [6.07019, 8.483048, 13.697597], [8.949182, 8.483198, 20.675458], [10.389152, 9.31456, 20.178151], [10.388126, 9.314075, 18.445609], [3.189006, 0.169852, 17.185887], [10.387777, 9.313389, 15.926008], [10.388242, 9.312882, 14.193818], [8.94774, 8.482726, 13.69586], [11.8288, 8.4832, 20.675576], [13.268755, 9.314566, 20.17815], [13.267715, 9.31411, 18.445579], [6.068557, 0.169853, 17.18582], [13.267569, 9.314497, 15.92562], [13.268054, 9.315212, 14.193011], [11.829428, 8.483038, 13.69751], [14.70842, 8.483198, 20.675448], [16.148391, 9.314562, 20.17815], [16.147362, 9.314073, 18.445607], [8.948247, 0.169856, 17.185893], [16.147005, 9.31339, 15.926014], [16.147486, 9.312886, 14.19383], [14.706924, 8.482794, 13.695831]]}}, "notes_on_the_results": {"warnings": ["One barrier is too near zero for this method to settle the type of alignment."]}, "run_times": ["r²SCAN+rVV10 relaxation of a free sheet in VASP, on 5×5 k-points (12 atoms): 2,702 s on 16 vCPUs (Intel Xeon).", "r²SCAN and HSE06 bands of a free sheet in VASP, on 6×6 k-points (12 atoms): 463 s on 60 vCPUs (Intel Xeon).", "r²SCAN bands of a free sheet with spin–orbit coupling in VASP, on 6×6 k-points (12 atoms): 241 s on 60 vCPUs (Intel Xeon).", "r²SCAN+rVV10 relaxation of a free sheet in VASP, on 11×11 k-points (7 atoms): 219 s on 16 vCPUs (AMD EPYC).", "r²SCAN and HSE06 bands of a free sheet in VASP, on 18×18 k-points (7 atoms): 476 s on 16 vCPUs (Intel Xeon).", "r²SCAN bands of a free sheet with spin–orbit coupling in VASP, on 36×36 k-points (7 atoms): 925 s on 16 vCPUs (AMD EPYC).", "r²SCAN+rVV10 search for the stack's spacing in VASP, on 2×2 k-points (148 atoms): 2,750 s on 60 vCPUs (AMD EPYC).", "r²SCAN+rVV10 relaxation of the stack in VASP, on 2×2 k-points (148 atoms): 2,226 s on 60 vCPUs (AMD EPYC).", "r²SCAN+rVV10 energy and dipole of the stack in VASP, on 2×2 k-points (148 atoms): 980 s on 60 vCPUs (Intel Xeon).", "r²SCAN+rVV10 energy and dipole of the stack's lower sheet in VASP, on 2×2 k-points (36 atoms): 498 s on 60 vCPUs (AMD EPYC).", "r²SCAN+rVV10 energy and dipole of the stack's upper sheet in VASP, on 2×2 k-points (112 atoms): 863 s on 60 vCPUs (AMD EPYC)."]}